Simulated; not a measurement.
{"fragment": "AlI", "formula": "AlI", "face": "Mo(111)", "about": "Part of a network of reactions for the thermal atomic layer deposition of Mo on itself. The slab was cut from the crystal at rev-vdW-DF2's lattice (a = 3.149 Å), and is 9.7 Å thick, with its lowest 50% of atoms held. In rev-vdW-DF2 its surface energy is 8% above that of the lowest face that was tried, (110). In rev-vdW-DF2's tests of this slab with Cl, CO and an adatom, a finer k-mesh than the energies' moved an energy of adsorption by up to 0.03 eV (1.5%), a wider cell (where the site was the same) by 0.010 eV (0.6%), and more held layers by 0.06 eV (3.7%), where the percentages are of those energies' mean size.", "method": "Plane-wave PAW DFT. rev-vdW-DF2 made the structures and vibrations, from starts that learned potentials proposed, and r²SCAN+rVV10, optB88-vdW and RPBE are single points on those structures. optB88-vdW is close kin to rev-vdW-DF2, so their agreement shows little, and RPBE has no dispersion, so it binds large fragments too weakly. A star marks what is adsorbed. Each fragment is alone in its cell on a clean face, where a film that grows is crowded and rough. Energies are electronic, with no zero-point energy unless they say so. The slab is Mo84, with its lowest 42 atoms held, in a cell of 1.20 nm² by 25 Å, with a dipole correction. Its k-mesh is 2×2 shifted for structures and 3×3 shifted for energies, which are extrapolated from a Gaussian smearing of 0.2 eV. Each energy had a search for lower electronic states. rev-vdW-DF2's also tested for a magnet, and the other methods have spin only where it found one. Free molecules and solids were relaxed in rev-vdW-DF2 too, in cells and meshes of their own, and each method has one cutoff for them and the slab. Atoms count as bonded within 1.22 times the sum of their covalent radii plus 0.1 Å, and hollows of different stacking aren't told apart. Wavenumbers are with the slab held still, so by the reduced mass the stretch of a bond to one of its atoms is too low, by up to about half where that atom is much the lighter.", "search": "The learned potential PET-MAD relaxed 40 starts, which were made by docking it at random sites. It then tried 16 changes to the lowest. Another learned potential relaxed 48 more starts. DFT relaxed 2 of the proposed structures.", "known_errors": ["Against 9 binding energies of H, O and small molecules on Ru, Rh and Ir, derived from measurements, the mean absolute error was 0.33 eV (29% of the mean size) in rev-vdW-DF2, 0.49 (43%) in r²SCAN+rVV10, 0.33 (29%) in optB88-vdW and 0.29 (25%) in RPBE. In rev-vdW-DF2, all of them were too strong. RPBE's error is mostly that of NH₃ and two alkanes, which it binds too weakly or not at all. In rev-vdW-DF2, 7 differences between them of over 0.2 eV (0.61 on average) were 25% off, and 100% had the right sign. So rev-vdW-DF2 missed our pass mark (0.2 eV and 25%, with differences under 50% off and 85% right in sign). Trends between faces are barely tested. No measured case had a halogen, a precursor or a large ligand, or was on Mo or a compound.", "In all 26 whole reactions that were checked against tabulated enthalpies (of metal halides, carbonyls and RuO₄), all four methods put the way from the gaseous precursor to the film too far uphill, by a mean 1.6 to 1.9 eV a molecule (47% to 57% of the mean size). Their spread doesn't show this error, and how it's shared among the steps is unknown.", "A random 75 early fragments were searched again, about three times as hard and from another seed. In rev-vdW-DF2 that found a state over 0.1 eV lower (3% of a mean formation energy) in 6 of them, by at most 0.8 eV. The larger ones among them had had about 50 to 65 starts on PET-MAD, where later ones have 112."], "first_starts_that_became_something_else_on_PET-MAD": {"Al* + I*": 22}, "adsorption_energy_eV": {"reaction": "AlI(g) → AlI*", "rev-vdW-DF2": -3.83, "r²SCAN+rVV10": -4.46, "optB88-vdW": -3.71, "RPBE": -3.29, "range": "1.17 eV, 31% of their mean size (0.75 eV without RPBE)", "signs": "agree"}, "formation_energy_eV": {"reaction": "Al(solid) + HI(g) → AlI* + 0.5 H2(g)", "rev-vdW-DF2": -3.34, "r²SCAN+rVV10": -3.6, "optB88-vdW": -3.39, "RPBE": -2.88, "range": "0.72 eV, 22% of their mean size (0.26 eV without RPBE)", "signs": "agree"}, "desorption": {"about": "Whole, by detailed balance with an ideal gas, assuming that every collision sticks with no barrier, on 15 sites a nm². It may react sooner. The adsorbate's atoms vibrate harmonically on a rigid slab, with imaginary modes and those under 50 cm⁻¹ raised to that, which understates the entropy of what is loosely bound.", "°C": [200, 300, 400], "rev-vdW-DF2_zero_point_change_on_adsorbing_eV": 0.04, "free_energy_of_adsorption_at_10_Pa_eV": {"rev-vdW-DF2": [-2.59, -2.34, -2.1], "r²SCAN+rVV10": [-3.22, -2.97, -2.72], "optB88-vdW": [-2.47, -2.22, -1.98], "RPBE": [-2.05, -1.8, -1.55]}, "log10_rate_constant_per_s": {"rev-vdW-DF2": [-23.8, -16.8, -12.0], "r²SCAN+rVV10": [-30.4, -22.3, -16.6], "optB88-vdW": [-22.5, -15.8, -11.1], "RPBE": [-18.0, -12.0, -7.9], "range": [12.4, 10.3, 8.7], "range_without_RPBE": [7.9, 6.5, 5.5]}}, "in_rev-vdW-DF2": {"bonded": "Al to 7 Mo; I to 1 Mo", "bonds_to_the_slab_Å": {"Al1–Mo(s)": [2.63, 2.77, 2.77, 2.83, 3.03, 3.06, 3.06], "I2–Mo(s)": [2.79]}, "own_bonds_Å": {"Al1–I2": 2.83}, "bader_charge_e": 0.09, "bader_charges_e": {"Al1": 0.65, "I2": -0.56}, "work_function_eV": {"clean": 4.27, "with_it": 4.45}, "d_band_centre_of_the_bonded_atoms_when_clean_eV": -0.17, "largest_move_of_a_slab_atom_Å": 0.18, "wavenumbers_cm-1": "21 39 108 178 204 279", "poses_and_their_eV_above_it_on_the_structures_mesh": [["Al to 7 Mo; I to 1 Mo", 0.0], ["Al to 3 Mo; I to 1 Mo", 1.22]], "structure_Å": "Al1 0.00 0.00 1.01; I2 -1.42 -1.60 2.87; Mo(s) -0.03 -0.05 -1.61; Mo(s) -2.50 0.45 -0.68; Mo(s) 0.79 -2.42 -0.68; Mo(s) 1.65 1.90 -0.67; Mo(s) -0.89 2.43 0.02; Mo(s) 2.53 -0.53 0.02; Mo(s) -1.77 -2.03 0.13"}, "run_times": ["a search for a fragment's poses with the learned potential PET-MAD (86 atoms): 99 s on 16 vCPUs (AMD EPYC).", "relaxations with a learned potential, and not DFT (86 atoms): 4 s on one shared H100.", "rev-vdW-DF2 relaxation of a slab, 3 runs (84 to 86 atoms): 71 to 223 s each on 16 vCPUs (AMD EPYC, Intel Xeon).", "rev-vdW-DF2 single point on a slab, with a search for lower electronic states, 3 runs (84 to 86 atoms): 55 to 2,027 s each on 16 vCPUs (AMD EPYC, Intel Xeon).", "r²SCAN+rVV10 single point on a slab, with a search for lower electronic states, 2 runs (84 to 86 atoms): 183 to 851 s each on 16 vCPUs (AMD EPYC, Intel Xeon).", "optB88-vdW single point on a slab, with a search for lower electronic states, 2 runs (84 to 86 atoms): 65 to 81 s each on 16 vCPUs (AMD EPYC, Intel Xeon).", "RPBE single point on a slab, with a search for lower electronic states, 2 runs (84 to 86 atoms): 58 to 168 s each on 16 vCPUs (AMD EPYC, Intel Xeon).", "rev-vdW-DF2 force constants of an adsorbate by finite differences in the DFT code (86 atoms): 470 s on 16 vCPUs (AMD EPYC)."]}